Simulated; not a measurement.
{"formula": "NiMnS3", "space_group": "R-3", "property": "electric field gradients and quadrupole couplings", "method": {"name": "r²SCAN", "program": "our DFT code", "known_error": "In our tests on 74 crystals, none a known magnet or with a U, 83 quadrupole couplings lay typically 10% from the measured ones, but small ones can be far off, and in four salts with nearly degenerate d orbitals Fe's Mössbauer splittings were mostly 1.6 to 3 times too large."}, "notes": ["The gradients are for atoms at rest. Vzz is the tensor's principal value of largest size. A coupling is the size of eQVzz/h, for the isotope's tabulated quadrupole moment Q (Stone, IAEA, INDC(NDS)-0833, 2021).", "The gradient at Ni is less sure than the known error says. In our repeats of gradients over 0.3 × 10²¹ V/m² that passed our other checks, our DFT code's and VASP's sizes differed by over a quarter at 17 of 48 sites of Ni and 12 of 44 of Ir, against 4% of all others.", "The gradients are those of the magnetic state, whose order, uneven filling of the orbitals or slight distortion can give a site a gradient or an asymmetry that the structure's symmetry forbids. Where it makes a site's atoms differ, the largest is given. An NQR line leaves out the hyperfine field of that order, which would split it.", "The remaining notes are on the crystal's structure and ground state.", "r²SCAN can give a metal moments that are too large, or that the real one lacks, and can choose the wrong order."], "caution": "Some of these results are doubtful; see the notes after them.", "values": {"sites": {"Ni": {"Vzz_1e21_V_per_m2": 0.88, "asymmetry": 0.0, "isotope": "61Ni", "quadrupole_coupling_size_MHz": 3.45, "highest_NQR_line_MHz": 1.72}, "Mn": {"Vzz_1e21_V_per_m2": 0.59, "asymmetry": 0.0, "Vzz_axis": "along c", "isotope": "55Mn", "quadrupole_coupling_size_MHz": 4.72, "highest_NQR_line_MHz": 1.42}, "S": {"Vzz_1e21_V_per_m2": -5.45, "asymmetry": 0.19, "isotope": "33S", "quadrupole_coupling_size_MHz": 9.15, "highest_NQR_line_MHz": 4.6}}}, "structure": {"cell": {"a": 5.868, "c": 15.9}, "sites": [["Ni", "6c", 0, 0, 0.1483], ["Mn", "6c", 0, 0, 0.3447], ["S", "18f", -0.0077, 0.3054, 0.7495]], "relaxed_in": "r²SCAN", "starting_structure": "a calculated one from the Alexandria database"}, "ground_state": {"method": "r²SCAN", "program": "our DFT code", "energy_above_hull_meV_per_atom": 75, "magnetic_order": "ferrimagnetic"}, "notes_on_the_results": {"notes": ["By Löwdin's projections, Mn's d orbitals hold 5.49 electrons, and dxy + dx²−y² − (dxz + dyz)/2 − dz² is +0.02, with z along the axis of Vzz. These counts move charge from anions to cations, so they compare only between sites with like neighbours, and to about 0.03 electron. A positive imbalance makes Vzz more positive, but uneven p orbitals, which aren't counted, often outweigh it.", "At Ni and S, a coarser mesh of k-points may change the gradient by up to a quarter, or by 0.04 × 10²¹ V/m² where it is small.", "The remaining notes are on the crystal's structure and ground state.", "The ground state's bands, in r²SCAN, touch or overlap only slightly, and that functional can close a real gap."]}, "run_times": {"this_property": ["Our DFT code, r²SCAN single point with electric field gradients, 2 runs (10 atoms, spin-polarised): 78 s (11×11×11 k-mesh) and 2.3 min (14×14×14 k-mesh) on 16 vCPUs (Intel Xeon).", "Our DFT code, r²SCAN single point (10 atoms, 784 k-points, spin-polarised): 60 s on 16 vCPUs (Intel Xeon).", "Together these used 73 vCPU-minutes."]}}